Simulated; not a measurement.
{"material": "amorphous SiO₂/largely crystalline HfO₂ with an oxide layer of 50% W and 50% Zr", "family": "dipole layers between amorphous silica and largely crystalline hafnia", "design": {"dopant": "W", "codopant": "Zr", "share": 50}, "added_cations_1e14_per_cm2": {"W": 3.63, "Zr": 3.63}, "method": "Learned potentials made this structure. NEP89 quenched the two films, and PET-MAD relaxed them, and then, with every mass set to 25 u, melted the middle of the stack at 5000 K, held it at 3200 K for 4.5 ps, cooled it to 1400 K in 9 ps and then to 100 K, and relaxed it. r²SCAN at 500 eV (PAW, Γ point, dipole correction) then relaxed it for up to 12 steps, towards 0.12 eV/Å. Atoms tagged 0 stayed where the potentials put them, and those tagged 2 moved as one body. The undoped stacks' and crystalline oxides' values were calculated beforehand in the DFT code, with the same PAW files. A threshold shift is the vacuum step of a blank, which is the same stack with a layer of HfO₂, less this stack's.", "check_against_measurements": "This method missed its check: for six elements, differences between mean shifts were 0.32 V off, where 0.25 was allowed and predicting no change gives 0.44. That supports a large change's direction, and not its size. The other quantities are unchecked. No measured shift was compared for W. No measured shift was compared for Zr.", "limits": "There is no silicon channel, gate metal or fixed charge, and the layer was put at the interface by hand. The potentials have no explicit long-range electrostatics. PET-MAD's energies favour large dipoles more than r²SCAN's do, so it probably exaggerates differences between layers. The slab's free faces can set its gap. The melt's height is fixed by an assumed volume for each oxide, which the added thickness mostly repeats.", "note": "This is one small glass. Its step scatters from glass to glass by 0.6 to 1.2 V, depending on the layer, so only the mean of many is a prediction. A state's shares are as the DFT code divides it among the atoms, and another division would give other shares.", "zero_of_the_shifts": "The blank only adds HfO₂ to HfO₂, which should shift nothing, yet its vacuum step lies 0.26 ± 0.05 V from that of the stack with no layer, for an unknown cause. So the zero of these shifts is unsure by about that much, and those from the blank were mostly more negative than the measured ones. This layer's mean shift is negative from the blank and positive from the stack with no layer, so the calculation doesn't show which way it moves a threshold.", "threshold_shift_of_all_cells_V": {"mean": -0.053, "standard_error": 0.065, "cells": 128, "mean_from_the_stack_with_no_layer": 0.211}, "r2SCAN": {"vacuum_step_hafnia_less_silica_eV": -1.418, "slab_gap_eV": 3.345, "highest_filled_state_shares": {"O": 0.95, "Si": 0.01, "Hf": 0.02, "W": 0.0, "Zr": 0.02}, "lowest_empty_state_shares": {"O": 0.39, "Si": 0.01, "Hf": 0.08, "W": 0.52, "Zr": 0.01}, "threshold_shift_V": -0.505, "largest_force_left_eV_per_angstrom": 0.053, "dopants": {"W": {"effective_coordination_number": 4.55, "oxygen_bond_angstrom": 1.834, "share_of_its_oxygens_on_Si": 0.16, "share_of_its_oxygens_on_Hf": 0.58}, "Zr": {"effective_coordination_number": 4.53, "oxygen_bond_angstrom": 2.035, "share_of_its_oxygens_on_Si": 0.47, "share_of_its_oxygens_on_Hf": 0.24}}, "Si_O_Si_bridges": 43, "oxygens_on_one_Si": 10, "O_O_bonds": 0}, "structure_from_the_learned_potentials": {"cell_angstrom": [10.5, 10.5, 30.0], "elements": "O O O O O Si O Si O O O O Si O Si O Si O Si O O O O Si O Si Si Si O Si O O O Si O Si Si O Si Si O O Si O O Si O Si O O O O O O O Si Si O O O O Si O O O O O O Si O O Si O O O O Hf O Hf Hf Hf Hf O O O O O O O Hf O O O O O O Hf O Hf Hf O O O O O O Hf O O O O Hf O Hf O O O Hf O Hf O O O O Hf O O O O O Hf Hf Hf O O Hf Hf O O Hf O Hf Hf Hf O O W Zr O Zr O Zr O O O O O W W O O O O W O O O O O Zr O O", "tags": "1110100010101001100111111110100100011111110100100011001110100000010000101121112222212122212111212212111121221121212122222211221222121111121121121111111111111111111111111111", "positions_angstrom": [[4.826, 1.343, 10.611], [2.641, 7.496, 9.691], [7.069, 5.279, 12.362], [7.817, 4.798, 8.023], [0.212, 4.383, 12.19], [1.522, 1.25, 6.273], [5.402, 3.393, 7.766], [4.64, 0.647, 6.404], [5.534, 9.406, 9.859], [2.52, 8.545, 5.453], [4.104, 4.949, 9.744], [1.077, 5.396, 6.753], [4.613, 0.19, 9.473], [9.558, 6.74, 7.985], [8.636, 4.002, 6.867], [9.701, 0.831, 9.398], [3.095, 6.096, 10.36], [3.071, 0.876, 6.159], [10.462, 2.067, 8.626], [3.725, 6.607, 11.763], [6.635, 0.042, 11.926], [7.567, 6.512, 9.956], [3.011, 9.295, 13.611], [0.648, 5.424, 13.351], [10.111, 5.303, 14.536], [10.138, 8.179, 12.392], [3.522, 0.228, 14.208], [1.106, 8.886, 6.17], [9.01, 7.06, 12.098], [4.436, 5.568, 5.771], [0.708, 10.421, 5.71], [0.592, 2.94, 9.862], [4.964, 9.688, 5.77], [10.241, 6.297, 6.565], [1.336, 2.779, 5.667], [6.718, 9.279, 10.948], [6.481, 4.029, 13.269], [9.358, 0.691, 12.046], [5.649, 1.296, 12.052], [9.474, 10.336, 10.674], [1.711, 5.291, 10.412], [9.619, 5.034, 9.933], [2.011, 4.146, 6.299], [0.036, 9.102, 11.088], [1.316, 8.785, 7.797], [4.153, 4.334, 8.251], [4.648, 0.891, 13.248], [5.995, 3.208, 6.242], [0.04, 7.7, 5.787], [4.352, 5.691, 7.392], [0.869, 7.104, 12.862], [5.106, 7.322, 17.689], [7.597, 3.036, 6.136], [9.241, 5.176, 5.898], [3.061, 10.157, 9.448], [0.417, 4.372, 10.581], [7.53, 6.615, 11.591], [9.753, 3.099, 7.608], [6.563, 7.907, 11.809], [5.626, 4.54, 5.377], [3.855, 8.33, 7.692], [4.02, 8.399, 6.062], [4.667, 7.1, 5.326], [5.421, 1.825, 5.638], [1.115, 1.322, 7.818], [8.172, 9.444, 10.259], [2.792, 3.655, 7.653], [5.012, 0.698, 7.988], [2.661, 8.774, 8.714], [3.067, 4.83, 5.257], [6.458, 2.662, 12.337], [8.626, 5.834, 8.953], [9.039, 5.339, 17.084], [6.197, 8.699, 20.233], [2.187, 2.091, 24.741], [8.467, 2.723, 17.237], [3.995, 9.306, 20.572], [5.808, 5.765, 21.112], [7.437, 8.488, 24.314], [2.185, 5.902, 23.219], [0.436, 8.489, 24.317], [0.437, 3.238, 24.316], [7.437, 7.015, 22.926], [7.25, 1.819, 19.797], [0.436, 9.74, 22.732], [8.422, 10.377, 18.547], [0.437, 1.767, 22.927], [5.688, 7.343, 24.74], [0.437, 4.49, 22.734], [6.133, 6.875, 19.379], [9.184, 9.782, 24.688], [9.301, 0.22, 21.061], [4.094, 7.221, 20.061], [2.041, 8.32, 20.97], [9.186, 2.091, 24.74], [0.528, 3.265, 19.09], [3.937, 8.488, 24.318], [7.436, 1.766, 22.926], [9.243, 1.92, 18.966], [5.686, 5.902, 23.218], [9.846, 7.86, 16.648], [5.577, 5.174, 16.536], [2.775, 9.118, 18.795], [0.446, 5.867, 18.961], [2.186, 7.342, 24.743], [9.173, 3.108, 20.645], [5.685, 0.653, 23.216], [9.186, 7.341, 24.742], [5.471, 3.331, 21.003], [4.894, 4.306, 13.531], [3.934, 4.488, 22.735], [2.186, 3.517, 17.969], [7.436, 9.739, 22.73], [10.112, 9.77, 17.471], [3.934, 9.738, 22.733], [9.738, 0.144, 15.755], [2.184, 9.783, 24.691], [2.186, 0.653, 23.217], [0.437, 7.016, 22.927], [9.186, 0.653, 23.215], [5.686, 2.092, 24.741], [5.686, 4.534, 24.693], [7.564, 0.589, 14.283], [9.062, 5.612, 21.068], [7.436, 3.238, 24.317], [3.936, 1.766, 22.928], [0.802, 3.367, 16.492], [3.936, 7.014, 22.93], [7.434, 4.489, 22.733], [2.183, 4.533, 24.693], [7.338, 4.053, 20.681], [9.187, 5.902, 23.218], [7.416, 10.321, 20.39], [8.094, 7.393, 18.783], [1.602, 9.85, 16.764], [4.893, 1.898, 19.719], [3.974, 4.771, 20.615], [9.186, 4.531, 24.69], [3.194, 3.024, 19.87], [0.731, 9.849, 20.566], [5.687, 9.784, 24.69], [0.163, 4.55, 20.635], [2.149, 7.135, 19.286], [3.936, 3.237, 24.318], [4.555, 0.046, 18.796], [2.828, 1.624, 17.552], [9.232, 0.523, 13.993], [3.523, 3.36, 14.635], [2.574, 1.522, 14.432], [2.986, 7.274, 13.408], [3.311, 5.254, 18.659], [6.438, 3.408, 16.612], [9.803, 2.249, 14.198], [4.084, 10.255, 15.774], [3.118, 4.508, 16.297], [2.075, 5.522, 21.022], [2.453, 7.065, 17.196], [3.184, 10.394, 17.373], [4.023, 6.222, 16.689], [6.945, 4.992, 19.009], [5.362, 2.775, 18.102], [2.385, 0.359, 21.032], [2.208, 5.256, 13.781], [9.546, 6.745, 18.002], [5.017, 2.552, 15.53], [0.347, 0.587, 18.872], [5.507, 0.429, 21.119], [0.194, 8.378, 19.045], [7.373, 3.84, 14.651], [9.61, 3.684, 15.624], [4.109, 6.938, 15.03], [9.788, 9.157, 13.608]]}, "structure_after_r2SCAN": {"cell_angstrom": [10.5, 10.5, 30.0], "elements": "O O O O O Si O Si O O O O Si O Si O Si O Si O O O O Si O Si Si Si O Si O O O Si O Si Si O Si Si O O Si O O Si O Si O O O O O O O Si Si O O O O Si O O O O O O Si O O Si O O O O Hf O Hf Hf Hf Hf O O O O O O O Hf O O O O O O Hf O Hf Hf O O O O O O Hf O O O O Hf O Hf O O O Hf O Hf O O O O Hf O O O O O Hf Hf Hf O O Hf Hf O O Hf O Hf Hf Hf O O W Zr O Zr O Zr O O O O O W W O O O O W O O O O O Zr O O", "tags": "1110100010101001100111111110100100011111110100100011001110100000010000101121112222212122212111212212111121221121212122222211221222121111121121121111111111111111111111111111", "positions_angstrom": [[4.73, 1.393, 10.574], [2.617, 7.49, 9.682], [6.942, 5.301, 12.299], [7.817, 4.798, 8.023], [0.124, 4.425, 12.182], [1.522, 1.25, 6.273], [5.402, 3.393, 7.766], [4.64, 0.647, 6.404], [5.412, 9.418, 9.84], [2.52, 8.545, 5.453], [4.092, 4.95, 9.745], [1.077, 5.396, 6.753], [4.538, 0.227, 9.456], [9.558, 6.74, 7.985], [8.636, 4.002, 6.867], [9.64, 0.842, 9.339], [3.076, 6.092, 10.36], [3.071, 0.876, 6.159], [10.462, 2.067, 8.626], [3.674, 6.634, 11.764], [6.443, 0.039, 11.935], [7.545, 6.526, 9.923], [2.774, 9.448, 13.448], [0.49, 5.523, 13.316], [9.919, 5.427, 14.473], [9.954, 8.271, 12.383], [3.27, 0.363, 14.093], [1.106, 8.886, 6.17], [8.862, 7.118, 12.102], [4.436, 5.568, 5.771], [0.708, 10.421, 5.71], [0.571, 2.923, 9.887], [4.964, 9.688, 5.77], [10.241, 6.297, 6.565], [1.336, 2.779, 5.667], [6.586, 9.306, 10.93], [6.288, 4.088, 13.204], [9.168, 0.794, 11.953], [5.512, 1.341, 12.035], [9.345, 10.389, 10.623], [1.702, 5.27, 10.422], [9.613, 5.037, 9.922], [2.011, 4.146, 6.299], [-0.114, 9.163, 11.071], [1.316, 8.785, 7.797], [4.153, 4.334, 8.251], [4.467, 1.009, 13.213], [5.995, 3.208, 6.242], [0.04, 7.7, 5.787], [4.352, 5.691, 7.392], [0.693, 7.205, 12.824], [4.729, 7.489, 17.593], [7.597, 3.036, 6.136], [9.241, 5.176, 5.898], [2.994, 10.184, 9.422], [0.394, 4.368, 10.586], [7.415, 6.638, 11.548], [9.753, 3.099, 7.608], [6.43, 7.914, 11.744], [5.626, 4.54, 5.377], [3.855, 8.33, 7.692], [4.02, 8.399, 6.062], [4.667, 7.1, 5.326], [5.421, 1.825, 5.638], [1.115, 1.322, 7.818], [8.026, 9.516, 10.231], [2.792, 3.655, 7.653], [5.012, 0.698, 7.988], [2.661, 8.774, 8.714], [3.067, 4.83, 5.257], [6.337, 2.701, 12.308], [8.626, 5.834, 8.953], [8.628, 5.519, 16.919], [5.814, 8.878, 20.111], [1.783, 2.294, 24.599], [8.13, 2.903, 17.172], [3.616, 9.458, 20.458], [5.427, 5.93, 20.966], [7.033, 8.692, 24.172], [1.781, 6.106, 23.076], [0.032, 8.693, 24.174], [0.033, 3.442, 24.174], [7.033, 7.219, 22.784], [6.863, 2.017, 19.682], [0.032, 9.944, 22.59], [8.046, 10.561, 18.412], [0.033, 1.97, 22.784], [5.283, 7.547, 24.598], [0.033, 4.694, 22.591], [5.766, 7.06, 19.262], [8.78, 9.986, 24.545], [8.906, 0.443, 20.902], [3.707, 7.386, 19.942], [1.666, 8.508, 20.862], [8.781, 2.294, 24.598], [0.141, 3.433, 18.99], [3.533, 8.692, 24.175], [7.031, 1.969, 22.784], [8.896, 2.102, 18.896], [5.282, 6.106, 23.076], [9.49, 8.039, 16.519], [5.213, 5.35, 16.423], [2.369, 9.319, 18.708], [0.055, 6.034, 18.796], [1.782, 7.545, 24.6], [8.78, 3.308, 20.557], [5.281, 0.856, 23.073], [8.782, 7.545, 24.599], [5.046, 3.491, 20.866], [4.699, 4.365, 13.396], [3.53, 4.692, 22.593], [1.807, 3.673, 17.841], [7.032, 9.943, 22.588], [9.735, 9.94, 17.368], [3.53, 9.942, 22.591], [9.465, 0.335, 15.66], [1.78, 9.987, 24.548], [1.781, 0.857, 23.074], [0.032, 7.22, 22.785], [8.782, 0.857, 23.073], [5.282, 2.296, 24.599], [5.281, 4.738, 24.55], [7.321, 0.722, 14.18], [8.673, 5.827, 20.92], [7.032, 3.441, 24.174], [3.532, 1.97, 22.785], [0.43, 3.468, 16.402], [3.532, 7.218, 22.788], [7.03, 4.693, 22.591], [1.779, 4.736, 24.551], [6.917, 4.193, 20.547], [8.782, 6.106, 23.075], [7.018, 10.528, 20.23], [7.703, 7.575, 18.623], [1.252, 10.021, 16.652], [4.391, 2.063, 19.616], [3.568, 4.962, 20.483], [8.782, 4.735, 24.547], [2.739, 3.231, 19.785], [0.362, 10.031, 20.432], [5.283, 9.987, 24.547], [-0.24, 4.747, 20.503], [1.751, 7.318, 19.165], [3.532, 3.441, 24.175], [4.211, 0.186, 18.663], [2.472, 1.772, 17.475], [8.988, 0.672, 13.893], [3.303, 3.493, 14.522], [2.331, 1.669, 14.279], [2.801, 7.414, 13.296], [2.929, 5.429, 18.53], [6.115, 3.619, 16.643], [9.513, 2.41, 14.07], [3.76, 10.393, 15.669], [2.767, 4.648, 16.186], [1.668, 5.731, 20.884], [2.086, 7.255, 17.081], [2.833, 10.541, 17.256], [3.648, 6.371, 16.61], [6.573, 5.143, 18.862], [4.912, 3.01, 18.055], [2.001, 0.566, 20.884], [2.051, 5.389, 13.718], [9.154, 6.909, 17.848], [4.746, 2.713, 15.504], [-0.018, 0.756, 18.746], [5.106, 0.616, 20.985], [-0.189, 8.541, 18.935], [7.109, 3.956, 14.632], [9.253, 3.825, 15.508], [3.81, 7.127, 14.967], [9.558, 9.278, 13.56]]}, "run_times": ["melt and quench of 2 cells with the learned potential PET-MAD, 64 runs (172 atoms): 2,809 to 6,011 s each on 4 vCPUs (AMD EPYC, Intel Xeon).", "r²SCAN relaxation, 128 runs (172 atoms): 131 to 934 s each on 16 vCPUs (AMD EPYC, Intel Xeon).", "HSE06 single point, 4 runs (172 atoms): 763 to 1,164 s each on 16 vCPUs (Intel Xeon)."]}